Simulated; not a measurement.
{"formula": "TiIrSb", "space_group": "F-43m", "property": "Seebeck coefficient against doping and temperature", "of": {"carriers": "electrons"}, "method": {"name": "Boltzmann equation at a constant relaxation time, on r²SCAN's bands with spin–orbit coupling", "program": "The DFT code and BoltzTraP2 26.3.1", "known_error": "In our tests on 18 doped crystals with gaps under 1 eV in r²SCAN, it missed 76 measured coefficients by 24 μV/K in the median, and nine in ten by under 100."}, "notes": ["BoltzTraP2 interpolated the bands from 128 k-points that symmetry leaves distinct, and misses further points near the edges by about 1 meV.", "In an intermetallic compound of a transition metal, HSE06 can make the gap far too wide.", "Each mass is that of one parabolic band with as many electrons and the same conductivity or Seebeck coefficient. Those are of the electrons alone, and count the undoped crystal's own among them.", "While one sign of carrier conducts, the coefficient depends on how the relaxation time changes with energy, and not on its length. The second set of values has scattering in proportion to the density of states, which in doped crystals missed measurements by more, nearly always falling short, and sometimes had the wrong sign.", "Doping only moves the Fermi level in the static crystal's bands, which is crude at 10²¹ per cm³. Phonon drag and polarons are left out, and whether the crystal can be so doped or so heated isn't calculated.", "The remaining notes are on the crystal's structure and ground state.", "With spin–orbit coupling a gap in r²SCAN is usually too narrow, so it needn't be nearer the real one than the gap without."], "caution": "Some of these results are doubtful; see the notes after them.", "structure": {"cell": {"a": 6.137}, "sites": [["Ti", "4a", 0, 0, 0], ["Ir", "4c", 0.25, 0.25, 0.25], ["Sb", "4b", 0.5, 0.5, 0.5]], "relaxed_in": "r²SCAN", "starting_structure": "a calculated one from the Alexandria database"}, "values": {"net_doping_per_cm3": [1e+18, 1e+19, 1e+20, 1e+21], "seebeck_coefficient_microvolt_per_K": {"300 K": [-542, -346, -165, -71], "600 K": [-661, -464, -274, -138], "900 K": [-354, -541, -358, -192]}, "seebeck_coefficient_with_scattering_by_density_of_states_microvolt_per_K": {"300 K": [-485, -289, -115, 8], "600 K": [-578, -380, -189, -29], "900 K": [-329, -438, -252, -75]}, "conductivity_over_relaxation_time_1e18_per_ohm_m_s": {"300 K": [0.039, 0.39, 3.8, 31], "600 K": [0.034, 0.34, 3.3, 27], "900 K": [0.052, 0.26, 2.5, 21]}, "undoped_seebeck_coefficient_microvolt_per_K": {"600 K": -137, "900 K": -45}, "undoped_seebeck_coefficient_with_scattering_by_density_of_states_microvolt_per_K": {"600 K": -212, "900 K": -80}, "undoped_conductivity_over_relaxation_time_1e18_per_ohm_m_s": {"600 K": 0.0011, "900 K": 0.044}, "undoped_carriers_of_each_sign_per_cm3": {"600 K": 1.8e+16, "900 K": 9e+17}, "fermi_level_above_the_conduction_band_bottom_eV": {"300 K": [-0.1, -0.04, 0.04, 0.2], "600 K": [-0.26, -0.14, -0.01, 0.16], "900 K": [-0.43, -0.28, -0.1, 0.1]}, "conductivity_mass_in_electron_masses": {"300 K": [0.72, 0.72, 0.75, 0.9], "600 K": [0.83, 0.84, 0.86, 1.1], "900 K": [1.1, 1.1, 1.1, 1.3]}, "seebeck_mass_in_electron_masses": {"300 K": [1.5, 1.5, 1.5, 2.4], "600 K": [1.8, 1.8, 1.9, 2.7], "900 K": [2.4, 2.4, 2.5, 3.0]}, "highest_power_factor_over_relaxation_time_1e10_W_per_m_K2_s": {"300 K": 16, "600 K": 51, "900 K": 78}, "doping_at_that_power_factor_per_cm3": {"300 K": 1e+21, "600 K": 1e+21, "900 K": 1e+21}, "seebeck_coefficient_at_that_power_factor_microvolt_per_K": {"300 K": -71, "600 K": -138, "900 K": -192}, "with_a_coefficient_of_at_least_100_microvolt_per_K": {"highest_power_factor_over_relaxation_time_1e10_W_per_m_K2_s": {"300 K": 11}, "doping_at_that_power_factor_per_cm3": {"300 K": 3e+20}, "seebeck_coefficient_at_that_power_factor_microvolt_per_K": {"300 K": -100}}, "gap_of_these_bands_eV": 0.94}, "ground_state": {"method": "r²SCAN", "program": "dft", "energy_above_hull_meV_per_atom": 0, "magnetic_order": "none"}, "notes_on_the_results": {"notes": ["The undoped crystal's own electrons and holes change the coefficient by 10 μV/K or more up to 10¹⁹ per cm³ at 900 K, and the second set's often at heavier doping and lower temperature too. Those values hang on the gap, and on giving electrons and holes the same relaxation time. HSE06 gives these bands a gap of 1.59 eV.", "The bands have a gap of 0.94 eV, against a gap of 1.07 eV without spin–orbit coupling.", "Within 0.3 eV of their bottom, the conduction bands have minima at X (3 valleys), at a point near k = (0.61, 0.61, 0.01) (12 valleys, in one spin–orbit branch, 0.21 eV higher) and at a point near k = (0.6, 0.6, 0) (12 valleys, in one spin–orbit branch, 0.28 eV higher). Here k is in the reciprocal axes of the conventional cell. Valleys with a barrier of under 15 meV between them count as one. Where the coupling parts the spins, a valley that is named for a point may lie beside it.", "The undoped values hang on the gap, and the coefficient above all on the assumption that electrons and holes have the same relaxation time. At 600 K they hold only for a perfect crystal, since a real one's defects can outnumber so few carriers. At 300 K the gap is too wide for the sums to give them.", "The highest power factor is sought among the dopings of 10¹⁷ to 10²¹ per cm³ that give the coefficient the carriers' own sign, and leave the Fermi level within 0.5 eV of the gap. At 300, 600 and 900 K it is still rising at one of those limits. At 300 K its coefficient is under 100 μV/K in size, so the carriers' own conduction of heat would leave a poor thermoelectric.", "The remaining notes are on the crystal's structure and ground state.", "Without spin–orbit coupling, a narrow gap in r²SCAN of a compound of Sb, Te, Hg or Tl can be too wide as well as too narrow."]}, "run_times": {"this_property": ["r²SCAN+SOC single point with band energies, 3 runs (3 atoms, 6×6×6 k-mesh): from 11 s (bands at 14 k-points) to 27 s (bands at 119 k-points) on 4 vCPUs (Intel Xeon), summing to 50 s.", "BoltzTraP2, band interpolation and Boltzmann transport (3 atoms, 14 bands, 128 irreducible k-points): 16 s on 4 vCPUs (AMD EPYC).", "BoltzTraP2, band interpolation and search for valleys (3 atoms, 14 bands, 128 irreducible k-points): 4 s on 4 vCPUs (AMD EPYC).", "Together these used 4.7 vCPU-minutes."]}}